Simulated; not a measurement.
{"formula": "PdRhO2", "space_group": "R-3m", "property": "orbital make-up of the electronic states", "method": {"name": "r²SCAN, with Löwdin's projections of the states", "program": "our DFT code", "known_error": "In our tests on 61 crystals, our DFT code and VASP agreed within 0.05 eV on a centre and 1 point on a share nine times in ten, but another choice of orbitals often changes a share by 10 to 60% of itself, and typically moves a centre by 0.1 eV, or by 0.3 for an early metal's d and 0.7 for a metal's p."}, "notes": ["Our DFT code projects the states on free atoms' orbitals, made orthogonal by Löwdin's method, and our own script averages over energy, so counts and shares are approximate.", "A shell's centre is the mean energy of the middle 80% of its filled states, over all its element's atoms, and its marks are the means around their 10% and 90% points. Its count includes its share of the bonds, so a formally empty shell has one too.", "What a shell has below the lowest energy that is counted, as in the 2s bands of N, O and F, is left out, so its count can be short.", "Energies are from the Fermi level, and states are counted down to −12 eV. A shell may have gaps between its marks, so its centre is a mean and needn't be a level. Weight in a distant band can pull a mark far out, and the centre too.", "Densities of states are of both spins, and are converged to about 5%, except beside narrow peaks and in dips. Those at the Fermi level are averaged over about 0.1 eV, so beside a steep edge they take in its tail.", "The rest of the states lies in shells that aren't named, such as most elements' outer s, or in no orbital, as between the atoms. Most metals' empty p shells aren't projected on, so their neighbours' counts and shares take in part of that weight."], "values": {"filled_shells": {"Pd 4d": {"electrons_per_atom": 8.9, "centre_eV": -2.3, "lower_mark_eV": -5.0, "upper_mark_eV": -1.1}, "Rh 4d": {"electrons_per_atom": 7.3, "centre_eV": -2.91, "lower_mark_eV": -7.3, "upper_mark_eV": -0.9}, "O 2p": {"electrons_per_atom": 4.9, "centre_eV": -5.73, "lower_mark_eV": -7.7, "upper_mark_eV": -1.9}}, "states_at_the_fermi_level_per_eV_per_atom": 0.15, "mean_states_per_eV_per_atom_in_ranges_from_the_fermi_level": {"−1.5 to 0 eV": 0.97, "−0.3 to 0 eV": 0.14, "0 to 0.3 eV": 0.18, "0 to 1.5 eV": 0.2}, "shares_at_the_fermi_level_percent": {"Pd 4d": 56, "O 2p": 13, "Rh 4d": 11, "the rest": 20}, "states_at_the_fermi_level_per_eV_per_atom_of_its_element": {"Pd 4d": 0.32, "Rh 4d": 0.063, "O 2p": 0.039}}, "structure": {"cell": {"a": 3.036, "c": 18.087}, "sites": [["Pd", "3a", 0, 0, 0], ["Rh", "3b", 0, 0, 0.5], ["O", "6c", 0, 0, 0.1104]], "relaxed_in": "r²SCAN", "starting_structure": "a calculated one from the Materials Cloud three-dimensional crystals database, as copied in the data set Massive Atomic Diversity"}, "ground_state": {"method": "r²SCAN", "program": "our DFT code", "energy_above_hull_meV_per_atom": 0, "magnetic_order": "none"}, "notes_on_the_results": {"notes": ["Within 1.5 eV of the Fermi level the density of states, per eV and atom and averaged over about 0.1 eV, is highest (1.84) at −1.15 eV. It stays above half of that from −2.58 to −0.68 eV. Unaveraged, it is under 0.002, as in a gap or a very light band, from about +0.74 to +1.04 eV."]}, "run_times": {"this_property": ["Our DFT code, r²SCAN single point with density of states (4 atoms, 14×14×14 k-mesh, 25×25×25 k-mesh for the density of states): 6 s on 16 vCPUs (AMD EPYC)."]}}